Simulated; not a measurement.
{"formula": "Cu5O2(PO4)2", "space_group": "P-1", "property": "electronic permittivity and Born charges", "method": {"name": "HSE06 perturbation theory, with the ions held, on the structure from r²SCAN, in its magnetic order", "program": "dft", "known_error": "In our tests of HSE06 on 15 magnetic insulators, beside four in which it gave no value or didn't finish, the electronic permittivity was typically 6% from the measured one, and no crystal's mean error was much over 10%, except in two compounds of Eu, whose values were 20 and 51% too high."}, "notes": ["The indices and the reflectance, at normal incidence, hold well below the gap and above the vibrations, and the polarisability is by Clausius and Mossotti's relation. A single permittivity is a mean over directions, and the single index and the reflectance follow from the mean electronic permittivity. The principal indices are listed lowest first, and the birefringence is their spread.", "Tensors have x along a and y in the plane of a and b, and a Born tensor is that of the atom at its site's listed position, with a row for each direction of the field. An element's sites are numbered in the structure's order.", "The structure's stability wasn't tested in HSE06.", "The remaining notes are on the crystal's structure and ground state.", "r²SCAN can choose the wrong magnetic order, or give one to a crystal that really has none."], "caution": "Some of these results are doubtful; see the notes after them.", "structure": {"cell": {"a": 5.244, "b": 5.263, "c": 7.627, "alpha": 82.74, "beta": 89.67, "gamma": 68.25}, "sites": [["Cu", "1a", 0, 0, 0], ["Cu", "2i", 0.1181, 0.7497, 0.638], ["Cu", "2i", 0.2846, 0.3824, 0.0544], ["P", "2i", 0.4505, 0.844, 0.2893], ["O", "2i", 0.0474, 0.6829, 0.8847], ["O", "2i", 0.189, 0.8993, 0.3988], ["O", "2i", 0.3034, 0.3766, 0.6111], ["O", "2i", 0.378, 0.7523, 0.1129], ["O", "2i", 0.4927, 0.8902, 0.7601]], "relaxed_in": "r²SCAN", "starting_structure": "a measured one from the Crystallography Open Database"}, "values": {"electronic_permittivity": 3.49, "refractive_index": 1.87, "principal_refractive_indices": [1.778, 1.858, 1.967], "birefringence": 0.188, "reflectance_below_the_gap": 0.092, "electronic_polarisability_Å3_per_formula_unit": 21.0, "electronic_permittivity_tensor": [[3.34, -0.21, -0.06], [-0.21, 3.71, -0.2], [-0.06, -0.2, 3.43]], "born_charges_e": [{"site": "Cu1", "mean": 1.84, "tensor": [[1.8, -0.17, 0.56], [-0.26, 2.47, 0.31], [0.49, 0.21, 1.25]]}, {"site": "Cu2", "mean": 2.17, "tensor": [[1.74, -0.42, -0.29], [-0.22, 2.22, -0.14], [-0.28, -0.28, 2.57]]}, {"site": "Cu3", "mean": 2.01, "tensor": [[2.14, -0.13, -0.19], [-0.19, 2.28, -0.48], [-0.05, -0.28, 1.6]]}, {"site": "P", "mean": 3.7, "tensor": [[3.44, -0.1, 0.07], [-0.3, 3.82, -0.09], [-0.5, 0.01, 3.82]]}, {"site": "O1", "mean": -1.61, "tensor": [[-1.46, -0.07, 0.14], [-0.04, -1.82, 0.07], [0.09, 0.09, -1.57]]}, {"site": "O2", "mean": -1.85, "tensor": [[-1.9, 0.51, 0.68], [0.55, -1.47, 0.02], [0.91, 0.03, -2.18]]}, {"site": "O3", "mean": -1.69, "tensor": [[-1.4, 0.61, -0.37], [0.7, -2.32, 0.4], [-0.2, 0.3, -1.36]]}, {"site": "O4", "mean": -1.88, "tensor": [[-1.84, 0.07, -0.29], [0.05, -1.82, -0.5], [-0.33, -0.52, -1.99]]}, {"site": "O5", "mean": -1.75, "tensor": [[-1.62, -0.38, -0.04], [-0.42, -2.13, 0.56], [0.11, 0.55, -1.51]]}]}, "ground_state": {"method": "r²SCAN", "program": "dft", "energy_above_hull_meV_per_atom": 6, "magnetic_order": "antiferromagnetic"}, "notes_on_the_results": {"notes": ["Where the gap without exact exchange is narrow or closed, as it is here, HSE06's electronic permittivity can be far off.", "The remaining notes are on the crystal's structure and ground state.", "Without a U, the gap in r²SCAN of a compound with moments on an open d shell can be several times too narrow."]}, "run_times": {"this_property": ["HSE06 single point (34 atoms, 24 k-points, spin-polarised): 82 s on 16 vCPUs (AMD EPYC).", "HSE06 DFPT permittivity and Born charges with their ground state (34 atoms, 24 k-points, spin-polarised): 51 min on 32 vCPUs (AMD EPYC).", "Together these used 27 vCPU-hours."]}}